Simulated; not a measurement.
{"material": "amorphous SiO₂/largely crystalline HfO₂ with an oxide layer of Sr, at 3.6×10¹⁴ cations/cm²", "family": "thinner and thicker dipole layers between amorphous silica and largely crystalline hafnia", "design": {"dopant": "Sr", "codopant": null, "share": 50, "cations": 4}, "added_cations_1e14_per_cm2": {"Sr": 3.63}, "method": "Learned potentials made this structure. NEP89 quenched the two films, and PET-MAD relaxed them, and then, with every mass set to 25 u, melted the middle of the stack at 5000 K, held it at 3200 K for 4.5 ps, cooled it to 1400 K in 9 ps and then to 100 K, and relaxed it. r²SCAN at 500 eV (PAW, Γ point, dipole correction) then relaxed it for up to 12 steps, towards 0.12 eV/Å. Atoms tagged 0 stayed where the potentials put them, and those tagged 2 moved as one body. The undoped stacks' and crystalline oxides' values were calculated beforehand in the DFT code, with the same PAW files. A threshold shift is the vacuum step of a blank, which is the same stack with a layer of HfO₂, less this stack's. The blank's layer has as many cations as this one. What HSE06 adds to the blank is taken from a blank with eight. No cell was tested for whether bonds still join the silica to the hafnia.", "check_against_measurements": "At this dose the method failed its check. With La, Al and Y, mean shifts from the blank were 0.165 V off, where predicting no shift gives 0.166, though the three came out in the measured order. From the stack with no layer, which wasn't the check's zero, they were 0.05 V off. The measured values were interpolated or scaled from other doses, and the other elements and quantities are unchecked at this one. Measured with Sr alone, in other stacks: the most negative of five caps of unknown dose (Kirsch et al., Applied Physics Letters, 2008), whose shifts were 0.25 to 0.6 V in size (Sivasubramani et al., VLSI Symposium 2007).", "limits": "There is no silicon channel, gate metal or fixed charge, and the layer was put at the interface by hand. The potentials have no explicit long-range electrostatics. PET-MAD's energies favour large dipoles more than r²SCAN's do, so it probably exaggerates differences between layers. The slab's free faces can set its gap. The melt's height is fixed by an assumed volume for each oxide, which the added thickness mostly repeats.", "note": "This is one small glass. Its step scatters from glass to glass by 0.6 to 1.2 V, depending on the layer, so only the mean of many is a prediction. A state's shares are as the DFT code divides it among the atoms, and another division would give other shares.", "zero_of_the_shifts": "The blank only adds HfO₂ to HfO₂, which should shift nothing, yet its vacuum step lies 0.21 ± 0.05 V from that of the stack with no layer, for an unknown cause. So the zero of these shifts is unsure by about that much, and those from the blank were mostly more negative than the measured ones.", "threshold_shift_of_all_cells_V": {"mean": -0.639, "standard_error": 0.076, "cells": 128, "mean_from_the_stack_with_no_layer": -0.425}, "r2SCAN": {"vacuum_step_hafnia_less_silica_eV": -1.683, "slab_gap_eV": 3.308, "highest_filled_state_shares": {"Si": 0.04, "O": 0.94, "Hf": 0.0, "Sr": 0.01}, "lowest_empty_state_shares": {"Si": 0.0, "O": 0.44, "Hf": 0.55, "Sr": 0.0}, "threshold_shift_V": -0.03, "largest_force_left_eV_per_angstrom": 0.073, "dopants": {"Sr": {"effective_coordination_number": 4.22, "oxygen_bond_angstrom": 2.474, "share_of_its_oxygens_on_Si": 0.38, "share_of_its_oxygens_on_Hf": 0.77}}, "Si_O_Si_bridges": 44, "oxygens_on_one_Si": 8, "O_O_bonds": 0}, "structure_from_the_learned_potentials": {"cell_angstrom": [10.5, 10.5, 28.0], "elements": "Si O Si O O O O Si Si Si O Si Si O O O O O Si O O O Si Si O O Si O O Si Si O Si O O O O O Si O O Si O O O O O Si Si O O O O Si Si O O O O O O Si Si O O O O Si O Si O O O Hf Hf O Hf Hf O Hf Hf O O O O O O O O O Hf Hf Hf O O O O O O O Hf Hf Hf Hf O O O O Hf O O O Hf O O Hf O O O O O Hf O O O O O Hf O O O O Hf O Hf Hf Hf Hf O O O O O Hf Sr O Sr O O Sr O Sr", "tags": "11111001000011011001110101010110000100111000010100101100000111001011101122211121121121111122211112121112121211111212221211212212111211111211122111111111", "positions_angstrom": [[6.339, 6.872, 9.559], [9.458, 7.388, 10.773], [1.244, 3.84, 10.672], [5.018, 7.435, 16.313], [7.34, 0.272, 9.912], [4.228, 0.771, 5.976], [3.615, 0.023, 8.331], [9.99, 6.072, 10.025], [8.544, 1.323, 6.092], [1.654, 8.799, 6.596], [7.317, 7.693, 6.073], [6.32, 3.353, 6.128], [7.514, 4.496, 10.771], [7.057, 3.212, 9.937], [10.498, 6.438, 8.517], [6.538, 5.793, 10.764], [8.869, 4.914, 10.037], [3.289, 8.769, 6.427], [4.272, 9.977, 6.946], [6.734, 8.29, 10.154], [0.741, 0.464, 12.234], [8.27, 6.896, 13.238], [1.027, 1.058, 5.807], [5.667, 2.928, 9.173], [3.034, 5.487, 7.993], [4.966, 1.768, 10.112], [7.544, 6.204, 6.716], [0.616, 5.336, 10.957], [8.376, 9.32, 7.956], [4.966, 1.119, 11.608], [6.3, 3.469, 13.3], [3.107, 3.1, 7.102], [0.102, 6.146, 6.938], [7.594, 2.522, 5.543], [7.888, 10.376, 5.676], [5.791, 2.042, 12.703], [9.104, 5.886, 6.409], [1.35, 9.315, 8.138], [2.167, 0.596, 13.079], [9.833, 0.263, 9.868], [2.394, 3.468, 11.717], [2.081, 4.222, 7.637], [1.308, 1.248, 7.413], [0.946, 4.78, 6.63], [2.177, 1.953, 5.029], [0.076, 2.655, 10.941], [8.712, 1.345, 7.736], [7.023, 9.605, 11.006], [7.343, 9.203, 6.676], [6.665, 4.953, 6.136], [3.471, 0.839, 12.143], [1.139, 9.95, 5.549], [5.693, 10.17, 11.711], [3.893, 5.628, 9.353], [8.544, 0.18, 8.86], [5.803, 9.532, 7.068], [6.145, 2.661, 7.606], [0.892, 7.412, 6.288], [7.179, 6.339, 8.295], [7.521, 4.015, 12.332], [1.492, 3.706, 9.07], [0.41, 1.079, 10.753], [2.012, 0.276, 8.524], [4.918, 3.121, 5.291], [3.179, 5.865, 10.718], [10.025, 1.533, 5.447], [1.812, 0.862, 9.976], [9.141, 7.906, 12.334], [4.77, 4.238, 9.289], [3.613, 2.255, 5.802], [4.832, 6.935, 9.05], [8.228, 9.307, 12.061], [2.024, 9.658, 21.122], [9.03, 7.987, 22.252], [0.291, 5.55, 20.644], [1.95, 8.113, 16.319], [9.072, 2.678, 20.083], [0.01, 4.189, 17.489], [9.039, 4.561, 21.149], [3.571, 4.247, 17.396], [5.44, 7.54, 18.234], [7.28, 6.742, 22.38], [9.739, 7.793, 16.449], [0.116, 0.574, 15.652], [5.528, 1.594, 21.826], [0.048, 6.084, 18.644], [0.298, 3.271, 15.739], [5.578, 4.384, 17.103], [8.813, 4.901, 16.617], [9.03, 2.711, 18.016], [3.771, 0.259, 21.659], [7.272, 0.258, 21.671], [5.527, 7.995, 22.246], [1.897, 5.405, 17.156], [3.824, 3.65, 19.47], [7.311, 6.693, 18.598], [1.973, 2.851, 17.868], [3.782, 9.181, 22.962], [2.143, 0.248, 17.263], [9.03, 1.591, 21.842], [1.721, 1.858, 16.02], [2.992, 3.899, 13.58], [4.118, 0.059, 17.942], [3.791, 5.553, 20.642], [3.869, 6.08, 18.639], [2.029, 1.595, 21.824], [8.933, 9.701, 17.917], [2.019, 7.088, 20.445], [7.338, 3.53, 16.78], [3.625, 1.102, 19.794], [4.988, 4.42, 13.395], [6.062, 9.495, 18.136], [1.976, 2.583, 20.04], [5.541, 4.567, 21.139], [7.097, 3.507, 14.714], [0.27, 0.257, 21.669], [5.521, 7.087, 20.44], [3.78, 6.74, 22.383], [7.58, 1.516, 16.244], [0.276, 9.177, 22.971], [4.485, 10.348, 16.021], [9.145, 7.656, 18.354], [7.27, 9.18, 22.971], [3.29, 3.291, 15.638], [2.04, 4.565, 21.141], [0.281, 6.736, 22.389], [7.235, 3.729, 19.523], [7.295, 5.551, 20.642], [0.298, 3.766, 19.563], [1.999, 5.458, 13.858], [1.989, 1.974, 13.946], [5.529, 9.66, 21.11], [7.41, 0.47, 17.887], [0.602, 8.595, 18.619], [3.651, 8.72, 15.255], [0.426, 9.472, 16.777], [5.566, 2.645, 20.008], [2.026, 7.99, 22.251], [7.449, 1.178, 19.834], [3.633, 8.649, 18.483], [0.286, 1.327, 19.915], [9.033, 7.084, 20.444], [9.024, 9.654, 21.125], [2.052, 7.238, 18.224], [6.114, 6.537, 14.2], [0.066, 8.052, 13.046], [9.162, 1.799, 14.318], [2.362, 9.853, 14.056], [4.255, 7.842, 13.67], [10.282, 6.244, 14.684], [5.556, 1.68, 18.166], [2.299, 7.344, 12.256]]}, "structure_after_r2SCAN": {"cell_angstrom": [10.5, 10.5, 28.0], "elements": "Si O Si O O O O Si Si Si O Si Si O O O O O Si O O O Si Si O O Si O O Si Si O Si O O O O O Si O O Si O O O O O Si Si O O O O Si Si O O O O O O Si Si O O O O Si O Si O O O Hf Hf O Hf Hf O Hf Hf O O O O O O O O O Hf Hf Hf O O O O O O O Hf Hf Hf Hf O O O O Hf O O O Hf O O Hf O O O O O Hf O O O O O Hf O O O O Hf O Hf Hf Hf Hf O O O O O Hf Sr O Sr O O Sr O Sr", "tags": "11111001000011011001110101010110000100111000010100101100000111001011101122211121121121111122211112121112121211111212221211212212111211111211122111111111", "positions_angstrom": [[6.327, 6.891, 9.548], [9.44, 7.437, 10.718], [1.196, 3.861, 10.635], [4.92, 7.554, 16.2], [7.318, 0.298, 9.882], [4.228, 0.771, 5.976], [3.615, 0.023, 8.331], [9.971, 6.1, 10.013], [8.544, 1.323, 6.092], [1.654, 8.799, 6.596], [7.317, 7.693, 6.073], [6.32, 3.353, 6.128], [7.502, 4.515, 10.748], [7.057, 3.224, 9.921], [10.498, 6.438, 8.517], [6.532, 5.815, 10.757], [8.857, 4.94, 10.027], [3.289, 8.769, 6.427], [4.272, 9.977, 6.946], [6.684, 8.321, 10.15], [0.675, 0.554, 12.211], [8.269, 6.923, 13.155], [1.027, 1.058, 5.807], [5.665, 2.937, 9.164], [3.034, 5.487, 7.993], [4.95, 1.785, 10.096], [7.544, 6.204, 6.716], [0.596, 5.362, 10.94], [8.376, 9.32, 7.956], [4.915, 1.162, 11.598], [6.2, 3.586, 13.242], [3.107, 3.1, 7.102], [0.102, 6.146, 6.938], [7.594, 2.522, 5.543], [7.888, 10.376, 5.676], [5.649, 2.149, 12.706], [9.104, 5.886, 6.409], [1.35, 9.315, 8.138], [2.107, 0.665, 13.024], [9.818, 0.252, 9.868], [2.342, 3.451, 11.663], [2.081, 4.222, 7.637], [1.308, 1.248, 7.413], [0.946, 4.78, 6.63], [2.177, 1.953, 5.029], [0.006, 2.693, 10.866], [8.712, 1.345, 7.736], [6.994, 9.646, 10.985], [7.343, 9.203, 6.676], [6.665, 4.953, 6.136], [3.419, 0.812, 12.079], [1.139, 9.95, 5.549], [5.708, 10.251, 11.735], [3.892, 5.63, 9.351], [8.544, 0.18, 8.86], [5.803, 9.532, 7.068], [6.145, 2.661, 7.606], [0.892, 7.412, 6.288], [7.179, 6.339, 8.295], [7.492, 4.008, 12.305], [1.465, 3.71, 9.047], [0.373, 1.121, 10.718], [2.012, 0.276, 8.524], [4.918, 3.121, 5.291], [3.178, 5.851, 10.72], [10.025, 1.533, 5.447], [1.784, 0.874, 9.966], [9.128, 7.96, 12.273], [4.782, 4.255, 9.28], [3.613, 2.255, 5.802], [4.819, 6.943, 9.046], [8.208, 9.349, 12.025], [1.857, 9.84, 20.981], [8.863, 8.169, 22.112], [0.124, 5.732, 20.503], [1.829, 8.25, 16.194], [8.905, 2.854, 19.958], [-0.159, 4.34, 17.367], [8.872, 4.742, 21.009], [3.409, 4.423, 17.279], [5.295, 7.708, 18.117], [7.113, 6.924, 22.239], [9.61, 7.925, 16.286], [-0.03, 0.752, 15.509], [5.361, 1.776, 21.686], [-0.105, 6.254, 18.51], [0.14, 3.455, 15.587], [5.41, 4.569, 17.019], [8.639, 5.065, 16.56], [8.885, 2.842, 17.896], [3.604, 0.441, 21.518], [7.105, 0.44, 21.53], [5.36, 8.177, 22.105], [1.726, 5.57, 17.015], [3.652, 3.826, 19.349], [7.154, 6.843, 18.488], [1.797, 3.016, 17.747], [3.615, 9.363, 22.822], [2.005, 0.413, 17.11], [8.863, 1.772, 21.702], [1.56, 2.029, 15.895], [2.96, 4.019, 13.478], [3.97, 0.216, 17.798], [3.623, 5.735, 20.502], [3.703, 6.254, 18.506], [1.862, 1.776, 21.684], [8.77, 9.841, 17.728], [1.852, 7.27, 20.305], [7.163, 3.686, 16.723], [3.473, 1.28, 19.655], [4.928, 4.585, 13.266], [5.915, 9.655, 18.031], [1.808, 2.76, 19.901], [5.374, 4.749, 20.999], [6.94, 3.685, 14.675], [0.102, 0.438, 21.529], [5.354, 7.269, 20.299], [3.613, 6.922, 22.242], [7.422, 1.672, 16.134], [0.109, 9.358, 22.83], [4.384, 10.467, 15.898], [8.994, 7.81, 18.18], [7.102, 9.362, 22.83], [3.15, 3.471, 15.538], [1.872, 4.746, 21.0], [0.114, 6.918, 22.248], [7.07, 3.903, 19.368], [7.128, 5.733, 20.501], [0.127, 3.94, 19.443], [1.97, 5.574, 13.724], [2.008, 2.052, 13.88], [5.362, 9.842, 20.97], [7.265, 0.624, 17.761], [0.43, 8.766, 18.454], [3.566, 8.827, 15.143], [0.288, 9.618, 16.596], [5.393, 2.815, 19.867], [1.859, 8.172, 22.11], [7.283, 1.348, 19.702], [3.484, 8.816, 18.352], [0.118, 1.505, 19.783], [8.866, 7.266, 20.304], [8.857, 9.836, 20.984], [1.893, 7.408, 18.081], [6.077, 6.681, 14.097], [0.052, 8.133, 12.973], [8.958, 1.972, 14.225], [2.235, 9.919, 14.001], [4.202, 7.979, 13.557], [10.278, 6.32, 14.592], [5.405, 1.863, 18.024], [2.282, 7.472, 12.115]]}, "run_times": ["melt and quench of 2 cells with the learned potential PET-MAD, 64 runs (152 atoms): 2,214 to 6,472 s each on 4 vCPUs (AMD EPYC, Intel Xeon).", "r²SCAN relaxation, 128 runs (152 atoms): 79 to 532 s each on 16 vCPUs (AMD EPYC, Intel Xeon).", "HSE06 single point, 4 runs (152 atoms): 392 to 471 s each on 16 vCPUs (AMD EPYC)."]}